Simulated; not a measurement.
{"formula": "FePd5Pt6", "space_group": "Cmmm", "property": "magnetic ground state among collinear orders", "method": {"name": "r²SCAN", "program": "dft", "known_error": "On metals of V to Ni other than oxides and halides in our tests, it told rightly whether a magnet has a net moment or is an antiferromagnet in 82 of 96, made strong magnets' net moments 14% too large on average, and gave moments to 13 of 22 that have no magnetic order. Its competing phases and elements may have used any of our builds. Put on one zero, their energies agreed within 0.13 meV per atom in nine of ten, but about one magnetic run in fifty ended in another state."}, "notes": ["The moments are spins alone, and a site's is that within a sphere whose radius is about 0.4 of its atom's shortest bond.", "A label such as Pd1 counts that element's sites, in the structure's order.", "The values with spin–orbit coupling rest on a further run, with no atom moved and the spins started along c. All the others leave it out.", "Moments that are too large can reverse the polarisation's sign, as they do in iron.", "r²SCAN puts the magnetic metals Cr, Fe and Co too low in energy beside many of their compounds, so one that has been made can seem unstable, most of all where that element is among its competing phases.", "In our tests r²SCAN made most magnetic metals' net moments too large, a few by over half. A weak moment can be several times too large, and even a large one may not be real."], "caution": "Some of these results are doubtful; see the notes after them.", "structure": {"cell": {"a": 3.887, "b": 11.706, "c": 7.866}, "sites": [["Fe", "2a", 0, 0, 0], ["Pd", "2d", 0, 0, 0.5], ["Pd", "4i", 0, 0.3366, 0], ["Pd", "4j", 0, 0.3347, 0.5], ["Pt", "4l", 0, 0.5, 0.2412], ["Pt", "8n", 0, 0.1651, 0.2461]], "relaxed_in": "r²SCAN", "starting_structure": "a guess, made by putting other elements into another crystal's structure, and relaxing or resizing it with learned potentials"}, "values": {"magnetic_order": "ferromagnetic", "kind_of_order_is_decided_in_this_method": true, "net_moment_μB_per_formula_unit": 7.19, "magnetisation_T": 0.47, "site_moments_μB": {"Fe": 3.57, "Pd1": 0.28, "Pd2": 0.36, "Pd3": 0.35, "Pt1": 0.39, "Pt2": 0.35}, "spin_polarisation_at_fermi_level_percent": -30, "with_spin_orbit": {"sizes_of_spin_moments_μB": {"Fe": 3.55, "Pd": {"from": 0.2, "to": 0.31}, "Pt": 0.3}, "net_spin_moment_μB_per_formula_unit": 6.47}, "without_it_on_the_same_k_points": {"sizes_of_spin_moments_μB": {"Fe": 3.57, "Pd": {"from": 0.26, "to": 0.37}, "Pt": 0.36}, "net_spin_moment_μB_per_formula_unit": 7.14}, "list_of_orders": [{"order": "parallel spins", "energy_meV_per_magnetic_atom": 0}, {"order": "spins opposed in none of the Fe–Fe pairs at 3.89 Å, none at 6.17 Å and half at 7.87 Å", "energy_meV_per_magnetic_atom": 27}, {"order": "spins opposed in none of the Fe–Fe pairs at 3.89 Å, none at 6.17 Å and all at 7.87 Å", "energy_meV_per_magnetic_atom": 50}, {"order": "spins opposed in none of the Fe–Fe pairs at 3.89 Å, all at 6.17 Å and all at 7.87 Å", "energy_meV_per_magnetic_atom": 88}, {"order": "spins opposed in all of the Fe–Fe pairs at 3.89 Å, half at 6.17 Å and none at 7.87 Å", "energy_meV_per_magnetic_atom": 139}]}, "ground_state": {"method": "r²SCAN", "program": "dft", "energy_above_hull_meV_per_atom": 4}, "notes_on_the_results": {"notes": ["By their coarse meshes of k-points, the list's energies can be several meV off.", "The polarisation is averaged over about 0.1 eV, and is negative since it favours the minority spin.", "This is the lowest state found from nine collinear starts. The list's distances and energies, per Fe, are from rougher runs with fewer k-points, on the structure relaxed from parallel spins. With the full k-points, and relaxed only where that promised a gain, the best other state lies 12.3 meV per Fe higher. The best other state turns over less often than the simplest orders do, as with two layers up and two down, or unevenly, as with one spin in four. Against parallel spins, the lowest of the simplest lies at +58 meV per Fe with the full k-points. The list leaves out further states, from +89 up."]}}